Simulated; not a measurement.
{"formula": "Ba4Zr3TiO12", "space_group": "I4mm", "property": "electric field gradients and quadrupole couplings", "method": {"name": "r²SCAN", "program": "dft", "known_error": "In our tests on 74 crystals, 83 quadrupole couplings of various elements lay typically 10% from the measured ones, and within 25% four times in five, though small ones can be far off."}, "notes": ["The gradients are for atoms at rest. Vzz is the tensor's principal value of largest size. A coupling is the size of eQVzz/h, for the isotope's tabulated quadrupole moment Q (Stone, IAEA, INDC(NDS)-0833, 2021). A site's number counts its element's sites in the structure's order.", "The remaining notes are on the crystal's structure and ground state.", "In a wide-gap oxide of Ti, V, Nb, Ta, Mo or W, the gap in r²SCAN is typically 0 to 15% below the measured edge of absorption, by our tests."], "values": {"sites": {"Ba": {"Vzz_1e21_V_per_m2": -2.69, "asymmetry": 0.06, "isotope": "137Ba", "quadrupole_coupling_size_MHz": 15.4, "highest_NQR_line_MHz": 7.68}, "Zr1": {"Vzz_1e21_V_per_m2": 6.64, "asymmetry": 0.0, "isotope": "91Zr", "quadrupole_coupling_size_MHz": 28.3, "highest_NQR_line_MHz": 8.48}, "Zr2": {"Vzz_1e21_V_per_m2": 6.23, "asymmetry": 0.11, "isotope": "91Zr", "quadrupole_coupling_size_MHz": 26.5, "highest_NQR_line_MHz": 7.94}, "Ti": {"Vzz_1e21_V_per_m2": 0.08, "asymmetry": 0.0, "Vzz_axis": "along c (towards a neighbouring O)", "isotope": "49Ti", "quadrupole_coupling_size_MHz": 0.476, "highest_NQR_line_MHz": 0.102}, "O1": {"Vzz_1e21_V_per_m2": 0.86, "asymmetry": 0.0, "isotope": "17O", "quadrupole_coupling_size_MHz": 0.532, "highest_NQR_line_MHz": 0.159}, "O2": {"Vzz_1e21_V_per_m2": 1.29, "asymmetry": 0.0, "isotope": "17O", "quadrupole_coupling_size_MHz": 0.797, "highest_NQR_line_MHz": 0.239}, "O3": {"Vzz_1e21_V_per_m2": -1.33, "asymmetry": 0.21, "isotope": "17O", "quadrupole_coupling_size_MHz": 0.824, "highest_NQR_line_MHz": 0.245}, "O4": {"Vzz_1e21_V_per_m2": 1.35, "asymmetry": 0.03, "isotope": "17O", "quadrupole_coupling_size_MHz": 0.836, "highest_NQR_line_MHz": 0.251}, "O5": {"Vzz_1e21_V_per_m2": -1.4, "asymmetry": 0.03, "isotope": "17O", "quadrupole_coupling_size_MHz": 0.866, "highest_NQR_line_MHz": 0.26}}}, "structure": {"cell": {"a": 8.302, "c": 8.323}, "sites": [["Ba", "8c", 0.2495, 0.2495, 0], ["Zr", "2a", 0, 0, 0.2465], ["Zr", "4b", 0, 0.5, 0.2521], ["Ti", "2a", 0, 0, 0.7446], ["O", "2a", 0, 0, -0.0012], ["O", "2a", 0, 0, 0.5141], ["O", "4b", 0, 0.5, 0.0032], ["O", "8d", 0.2421, 0, 0.7533], ["O", "8d", 0.25, 0, 0.2558]], "relaxed_in": "r²SCAN", "starting_structure": "an ordered model of a disordered alloy, made by putting other elements into a structure from the Materials Project or the Crystallography Open Database and relaxing it with the learned potential PET-OMat"}, "ground_state": {"method": "r²SCAN", "program": "dft", "energy_above_hull_meV_per_atom": 10, "magnetic_order": "none"}, "run_times": {"this_property": ["r²SCAN single point with electric field gradients (20 atoms, 192 k-points): 18 s on 4 vCPUs (AMD EPYC)."]}}